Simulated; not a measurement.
{"reaction": "[CaCl2]2 → 2 CaCl2", "what": "Splitting the dimer of calcium dichloride, in the gas", "about": "Each species is calculated as one uncharged molecule in vacuum, in its lowest form found, whatever its form in a real solid, liquid or vapour. Molecules are chosen to fill series, and some have never been made.", "series": ["Splitting the dimer of MCl2, in the gas", "Splitting the dimer of CaZ2, in the gas"], "method": {"program": "The DFT code, in Gaussian basis sets, with all electrons and scalar relativity (X2C).", "structures": "Shapes, conformers and spins were searched with the learned potential OrbMol-v2. The lowest few of each spin were then relaxed in PBE0-D3(BJ), which also gave the harmonic vibrations. That used x2c-TZVPPall on C and H, and the energies' basis on other atoms.", "energies": "Single points on those structures, each with a search for lower electronic states, in x2c-TZVPPall (quadruple zeta from K on) with added diffuse functions, and with no counterpoise correction. Open shells are unrestricted, and so is a singlet where that lowers it. Each species has the spin that is lowest in ωB97M-V, which is the main method. ωB97M(2) is a double hybrid.", "CCSD(T)": "On restricted Hartree–Fock orbitals, in x2c-TZVPPall, plus MP2's change on going to x2c-QZVPPall with added diffuse functions. Hf to Hg instead have cc-pwCVTZ-PP and cc-pwCVQZ-PP, with core potentials. The valence is correlated, with any shells just under it, and the rest is frozen. It isn't extrapolated to a complete basis.", "thermal_terms": "An ideal gas at 1 bar, of rigid rotors with PBE0-D3(BJ)'s unscaled harmonic vibrations. The entropy of modes under about 100 cm⁻¹ is damped by Grimme's formula. Only one conformer counts, so entropies and free energies of floppy molecules are rough. All the methods share these terms, and the spin–orbit shift.", "charges_and_bond_orders": "Intrinsic charges and spin populations come from the DFT code's own form of intrinsic atomic orbitals, and bond orders are Wiberg–Mayer indices in similar orbitals.", "spin_orbit_coupling": "Only degenerate radicals' first-order lowering is counted, from their PBE0 orbitals, or for a free atom from the DFT code's built-in PBE atom."}, "check_against_measurements": "This reaction counts as unchecked, as the check had too few cases like it. On 20 measured enthalpies of splitting dimers (halides of Li, Na, K, Al, Ga, In, Sn and Fe, and Al2Me6), ωB97M-V is off by a mean of 5 kJ/mol (3.1%), and passes the marks that were set beforehand.", "check_of_the_search": "Of 139 random reactions that were searched again, with 2.5 times the effort and other random starts, 0 of 263 species and 2 of 32 saddles came out over 4 kJ/mol lower. The largest fall in a barrier was 41 kJ/mol (13%). The reaction enthalpies moved by a mean of 0.1 kJ/mol (0.04%). That leaves out 1 whose repeat hadn't ended.", "products_less_reactants": {"enthalpy_at_298_K_kJ_per_mol": {"ωB97M-V": 217.6, "PBE0-D3(BJ)": 217.6, "r²SCAN-D4": 220.9, "ωB97M(2)": 219.7, "CCSD(T)": 221.9}, "agreement": "The 5 values agree on its sign. They span 4 kJ/mol, or 2% of ωB97M-V's.", "its_parts_kJ_per_mol": {"ωB97M-V electronic energy": 220.4, "spin–orbit shift": 0.0, "PBE0-D3(BJ) zero-point energy": -5.0, "heating to 298 K": 2.1}, "PBE0-D3(BJ)_entropy_at_298_K_J_per_mol_K": 162, "ωB97M-V_Gibbs_energy_at_1_bar_kJ_per_mol": {"298 K": 169, "500 K": 138, "700 K": 108}, "D3(BJ)_dispersion's_part_of_PBE0's_value_kJ_per_mol": 16.1}, "ceilings_on_the_rate": {"method": "A rough ceiling, as no path was searched: the equilibrium constant, times the rate at which the two products would rejoin if every collision of hard spheres 5 Å across did so, and at most kT/h. A barrier to rejoining, a change of spin or the need to line up makes the real rate lower, perhaps by powers of ten. It's the forward rate alone, in the high-pressure limit, so a small molecule at a reactor's pressure can be far slower, and a surface far faster. The rates aren't checked against measurements, and an error of 10 kJ/mol changes one 8-fold at 300 °C. The methods share their entropies, whose error can be tenfold too, and isn't in the spread.", "200 °C": {"log10_of_the_rate_per_s": {"ωB97M-V": -6.3, "PBE0-D3(BJ)": -6.3, "r²SCAN-D4": -6.6, "ωB97M(2)": -6.5, "CCSD(T)": -6.7}, "spread_across_methods_in_powers_of_ten": 0.5, "in_ωB97M-V": {"set_by": "the products' parting", "ΔH_kJ_per_mol": 216, "log10_of_the_prefactor_of_exp(−ΔH/RT)_per_s": 17.6}}, "300 °C": {"log10_of_the_rate_per_s": {"ωB97M-V": -2.2, "PBE0-D3(BJ)": -2.2, "r²SCAN-D4": -2.5, "ωB97M(2)": -2.4, "CCSD(T)": -2.6}, "spread_across_methods_in_powers_of_ten": 0.4, "in_ωB97M-V": {"set_by": "the products' parting", "ΔH_kJ_per_mol": 215, "log10_of_the_prefactor_of_exp(−ΔH/RT)_per_s": 17.5}}, "400 °C": {"log10_of_the_rate_per_s": {"ωB97M-V": 0.7, "PBE0-D3(BJ)": 0.7, "r²SCAN-D4": 0.4, "ωB97M(2)": 0.5, "CCSD(T)": 0.3}, "spread_across_methods_in_powers_of_ten": 0.3, "in_ωB97M-V": {"set_by": "the products' parting", "ΔH_kJ_per_mol": 215, "log10_of_the_prefactor_of_exp(−ΔH/RT)_per_s": 17.3}}}, "species": [{"species": "[CaCl2]2", "name": "calcium dichloride dimer", "formula": "Ca2Cl4", "spin": "singlet", "starts_relaxed": {"by the learned potential": 56, "by DFT, until clearly higher": 4}, "in_PBE0-D3(BJ)": {"bonds_to_the_centre": [{"ligand": "Cl", "count": 3, "binds": "bridging", "distances_Å": {"Ca–Cl": [2.536, 2.765]}, "sum_of_those_bonds'_orders": 0.45, "ligand's_intrinsic_charge_e": -0.86}, {"ligand": "Cl", "count": 1, "distances_Å": {"Ca–Cl": 2.449}, "bond_order": 0.37, "relaxed_force_constant_N_per_m": 143, "ligand's_intrinsic_charge_e": -0.91}], "angles_degrees": {"Cl–Ca–Cl": [81, 131]}, "distance_between_the_centres_Å": 3.282, "bond_order_between_the_centres": 0.0, "centre's_charge_e": {"intrinsic": 1.73, "Bader": 1.6}, "dipole_moment_D": 11.1, "highest_filled_level_eV": -7.57, "orbital_gap_eV": 5.31, "zero_point_energy_kJ_per_mol": 13.8, "entropy_at_298_K_J_per_mol_K": 416, "strongest_harmonic_infrared_bands_[cm⁻¹,km/mol]": [[115, 33], [198, 49], [303, 208], [325, 100], [383, 127]], "atoms_Å": "Ca 0.000 0.000 0.000; Cl -2.012 -0.495 -1.830; Cl 1.433 -1.510 -1.817; Ca 0.009 -0.008 -3.282; Cl -0.009 0.006 2.449; Cl 0.593 1.987 -1.828"}}, {"species": "CaCl2", "name": "calcium dichloride", "formula": "CaCl2", "spin": "singlet", "starts_relaxed": {"by the learned potential": 8, "by DFT, until clearly higher": 3}, "in_PBE0-D3(BJ)": {"bonds_to_the_centre": [{"ligand": "Cl", "count": 2, "distances_Å": {"Ca–Cl": 2.451}, "bond_order": 0.36, "relaxed_force_constant_N_per_m": 149, "ligand's_intrinsic_charge_e": -0.91}], "angles_degrees": {"Cl–Ca–Cl": [180]}, "centre's_charge_e": {"intrinsic": 1.82, "Bader": 1.63}, "dipole_moment_D": 0.0, "highest_filled_level_eV": -8.35, "orbital_gap_eV": 6.22, "zero_point_energy_kJ_per_mol": 4.4, "entropy_at_298_K_J_per_mol_K": 289, "strongest_harmonic_infrared_bands_[cm⁻¹,km/mol]": [[423, 236]], "atoms_Å": "Ca 0.000 0.000 0.000; Cl -1.224 1.345 1.644; Cl 1.224 -1.344 -1.645"}}], "notes_on_the_results": {"remarks": ["The dimer is bridged by 3 Cl."]}, "run_times": ["search over shapes, conformers and spins, with the learned potential OrbMol-v2, 2 runs (3 to 6 atoms): 13 to 43 s each on 4 vCPUs (AMD EPYC).", "PBE0-D3(BJ) relaxations and vibrations, in the DFT code, 2 runs (3 to 6 atoms): 57 to 455 s each on 4 vCPUs (AMD EPYC).", "single points in four functionals, with PBE0's charges and bond orders, in the DFT code, 2 runs (3 to 6 atoms): 22 to 100 s each on 4 vCPUs (AMD EPYC).", "CCSD(T) in a triple-zeta basis, and MP2 in a quadruple-zeta one, in the DFT code (6 atoms): 30 s on 16 vCPUs (AMD EPYC).", "CCSD(T) in a triple-zeta basis, and MP2 in a quadruple-zeta one, in the DFT code (3 atoms): 10 s on 4 vCPUs (AMD EPYC)."]}